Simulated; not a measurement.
{"formula": "K4Eu2UGe4O16", "space_group": "P-1", "property": "electric field gradients and quadrupole couplings", "method": {"name": "r²SCAN", "program": "dft", "known_error": "In our tests on 74 crystals, none a known magnet or with a U, 83 quadrupole couplings lay typically 10% from the measured ones, but small ones can be far off, and in four salts with nearly degenerate d orbitals Fe's Mössbauer splittings were mostly 1.6 to 3 times too large."}, "notes": ["The gradients are for atoms at rest. Vzz is the tensor's principal value of largest size. A coupling is the size of eQVzz/h, for the isotope's tabulated quadrupole moment Q (Stone, IAEA, INDC(NDS)-0833, 2021). A site's number counts its element's sites in the structure's order.", "Spin–orbit coupling is left out, which can move the gradients at and beside Eu and U. In our tests it moved some heavy elements' by next to nothing, and Bi's in Bi₂Se₃ by over half.", "The gradients are those of the magnetic state, whose order, uneven filling of the orbitals or slight distortion can give a site a gradient or an asymmetry that the structure's symmetry forbids. Where it makes a site's atoms differ, the largest is given. An NQR line leaves out the hyperfine field of that order, which would split it.", "The remaining notes are on the crystal's structure and ground state.", "r²SCAN puts Eu's filled 4f levels too high, which narrows the gap of a compound of divalent Eu or closes it, and its volume can be 5% too small. It also binds trivalent Eu too weakly, by about 0.6 eV for each Eu atom beyond its usual error, in our test against measurement.", "Beside the open 4f shell of trivalent Ce, Eu or Yb, the gap in r²SCAN usually opens at the 4f levels, and was 4 to 8 times too narrow in our tests on five oxides.", "r²SCAN can choose the wrong magnetic order, or give one to a crystal that really has none."], "caution": "Some of these results are doubtful; see the notes after them.", "values": {"sites": {"K1": {"Vzz_1e21_V_per_m2": 1.96, "asymmetry": 0.73, "Vzz_axis": "at 52° to its shortest bond (to O)", "isotope": "39K", "quadrupole_coupling_size_MHz": 2.85, "highest_NQR_line_MHz": 1.55}, "K2": {"Vzz_1e21_V_per_m2": 2.1, "asymmetry": 0.95, "Vzz_axis": "at 25° to its shortest bond (to O)", "isotope": "39K", "quadrupole_coupling_size_MHz": 3.07, "highest_NQR_line_MHz": 1.75}, "Eu": {"Vzz_1e21_V_per_m2": null}, "U": {"Vzz_1e21_V_per_m2": null}, "Ge1": {"Vzz_1e21_V_per_m2": 6.34, "asymmetry": 0.56, "isotope": "73Ge", "quadrupole_coupling_size_MHz": 30.1, "highest_NQR_line_MHz": 4.88}, "Ge2": {"Vzz_1e21_V_per_m2": 8.67, "asymmetry": 0.41, "isotope": "73Ge", "quadrupole_coupling_size_MHz": 41.1, "highest_NQR_line_MHz": 6.75}, "O1": {"Vzz_1e21_V_per_m2": 8.07, "asymmetry": 0.13, "isotope": "17O", "quadrupole_coupling_size_MHz": 5.0, "highest_NQR_line_MHz": 1.49}, "O2": {"Vzz_1e21_V_per_m2": 8.25, "asymmetry": 0.09, "isotope": "17O", "quadrupole_coupling_size_MHz": 5.11, "highest_NQR_line_MHz": 1.53}, "O3": {"Vzz_1e21_V_per_m2": 2.08, "asymmetry": 0.25, "isotope": "17O", "quadrupole_coupling_size_MHz": 1.29, "highest_NQR_line_MHz": 0.381}, "O4": {"Vzz_1e21_V_per_m2": 8.2, "asymmetry": 0.18, "isotope": "17O", "quadrupole_coupling_size_MHz": 5.08, "highest_NQR_line_MHz": 1.51}, "O5": {"Vzz_1e21_V_per_m2": 9.15, "asymmetry": 0.24, "isotope": "17O", "quadrupole_coupling_size_MHz": 5.66, "highest_NQR_line_MHz": 1.68}, "O6": {"Vzz_1e21_V_per_m2": 7.82, "asymmetry": 0.02, "isotope": "17O", "quadrupole_coupling_size_MHz": 4.84, "highest_NQR_line_MHz": 1.45}, "O7": {"Vzz_1e21_V_per_m2": 8.86, "asymmetry": 0.28, "isotope": "17O", "quadrupole_coupling_size_MHz": 5.48, "highest_NQR_line_MHz": 1.62}, "O8": {"Vzz_1e21_V_per_m2": 9.81, "asymmetry": 0.68, "isotope": "17O", "quadrupole_coupling_size_MHz": 6.07, "highest_NQR_line_MHz": 1.69}}}, "structure": {"cell": {"a": 6.982, "b": 6.979, "c": 9.936, "alpha": 94.41, "beta": 98.78, "gamma": 110.88}, "sites": [["K", "2i", 0.3325, 0.6917, 0.0348], ["K", "2i", 0.4609, 0.7425, 0.3984], ["Eu", "2i", 0.0216, 0.7724, 0.5997], ["U", "1a", 0, 0, 0], ["Ge", "2i", 0.1245, 0.33, 0.7353], ["Ge", "2i", 0.4645, 0.2605, 0.2639], ["O", "2i", 0.0237, 0.5657, 0.3699], ["O", "2i", 0.0425, 0.2773, 0.8908], ["O", "2i", 0.0697, 0.8604, 0.8585], ["O", "2i", 0.1187, 0.1267, 0.6201], ["O", "2i", 0.3106, 0.3148, 0.3697], ["O", "2i", 0.3314, 0.1096, 0.1032], ["O", "2i", 0.3731, 0.8465, 0.649], ["O", "2i", 0.3928, 0.498, 0.7931]], "relaxed_in": "r²SCAN", "starting_structure": "a measured one from the Crystallography Open Database"}, "ground_state": {"method": "r²SCAN", "program": "dft", "energy_above_hull_meV_per_atom": 0, "magnetic_order": "ferromagnetic", "kind_of_order_is_decided_in_this_method": false}, "notes_on_the_results": {"notes": ["In 10²¹ V/m², Vzz comes out as +12.5 (asymmetry 0.14) at Eu. That isn't given as a value, since the f shell isn't half full, and this calculation can't be relied on for which of its orbitals are filled.", "In 10²¹ V/m², Vzz comes out as +61.0 (asymmetry 0.53) at U. That isn't given as a value, since the f shell may be partly filled, and this calculation can't be relied on for which of its orbitals are filled.", "Where the asymmetry is near 1, Vzz's sign and axis say little.", "The remaining notes are on the crystal's structure and ground state.", "Its Eu has a moment of about 6 μB, which marks it as trivalent, or nearly so. The real trivalent ion has no moment in its ground state, since its orbital moment, which is left out here, cancels its spin. r²SCAN also puts its one empty majority-spin 4f level at or just above the Fermi level, which closes any real gap or makes it far too narrow.", "The magnetic order is undecided, since the lowest states are too close to rank with confidence."]}, "run_times": {"this_property": ["r²SCAN single point with electric field gradients (27 atoms, 112 k-points, spin-polarised): 5.6 min on 16 vCPUs (AMD EPYC)."]}}